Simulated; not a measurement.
{"formula": "YSc3Te6", "space_group": "P2_1/m", "property": "refractive index and optical absorption", "method": {"name": "r²SCAN+rVV10 by independent particles, moved to HSE06's gap, without excitons, local fields, phonons or spin–orbit coupling", "program": "dft", "known_error": "In our tests on 54 crystals with direct gaps over 1.2 eV, it missed the refractive index measured below the gap by 3% on average, while Abbe numbers were about a quarter too high, and absorption near the edge was often only half the measured."}, "notes": ["If p, d or f levels of Te form a band edge, spin–orbit coupling mixes them, which can brighten a weak or forbidden transition, though not one that parity forbids, and can shrink the spread between polarisations.", "Coordinates of k are in the reciprocal axes of the conventional cell.", "The remaining notes are on the crystal's structure and ground state.", "The ground state's band edges weren't searched for again with spin–orbit coupling, so its gap with that may be too wide. The ground state's two gaps alone don't show whether spin–orbit coupling has inverted the bands.", "With spin–orbit coupling a gap in r²SCAN+rVV10 is usually too narrow, unless the bands are inverted, so it needn't be nearer the real one than the gap without."], "caution": "Some of these results are doubtful; see the notes after them.", "values": {"refractive_index_at_long_wavelengths": 3.45, "electronic_permittivity": 11.9, "refractive_index_at_589_nm": 4.21, "refractive_index_at_589_nm_by_polarisation": {"along b": 3.98, "at 47° from a": 4.06, "at 27° from c": 4.59}, "birefringence_at_long_wavelengths": 0.047, "birefringence_at_589_nm": 0.605, "abbe_number": null, "onset_of_direct_absorption_at_1_per_μm_eV": 1.06, "onset_above_band_gap_eV": 0.43, "onset_of_direct_absorption_at_10_per_μm_eV": 1.84, "direct_absorption_at_589_nm_per_μm": 22, "efficiency_of_an_ideal_solar_cell_0.5_μm_thick_by_direct_absorption_percent": 17.1}, "structure": {"cell": {"a": 12.028, "b": 4.173, "c": 12.259, "beta": 109.56}, "sites": [["Y", "2e", 0.048, 0.25, 0.1997], ["Sc", "2e", 0.1571, 0.25, 0.5832], ["Sc", "2e", 0.4368, 0.25, 0.3379], ["Sc", "2e", 0.6839, 0.25, 0.001], ["Te", "2e", 0.1162, 0.25, 0.9685], ["Te", "2e", 0.3905, 0.25, 0.5605], ["Te", "2e", 0.4791, 0.25, 0.1173], ["Te", "2e", 0.7371, 0.25, 0.774], ["Te", "2e", 0.801, 0.25, 0.2501], ["Te", "2e", 0.9182, 0.25, 0.5932]], "relaxed_in": "r²SCAN+rVV10", "starting_structure": "a calculated one from the Alexandria database"}, "ground_state": {"method": "r²SCAN+rVV10", "program": "dft", "energy_above_hull_meV_per_atom": 42, "magnetic_order": "none"}, "notes_on_the_results": {"notes": ["Every transition is moved up by 0.29 eV, which makes the least direct gap 0.63 eV, as in HSE06. That is also its band gap.", "The transition across r²SCAN+rVV10's least direct gap, at a point near k = (0.1, 0, 0.02), is weak: its Kane energy 2|p|²/m is 0.06 eV, as a mean over polarisations. The first transition at that point whose mean Kane energy is 1 eV or more lies 1.25 eV higher.", "Direct absorption that is under 1 per μm, but can still matter in a thick piece, begins at the least direct gap of 0.63 eV.", "Some polarisation reaches 1 per μm at 0.65 eV, and at 1.12 eV all of them do, a spread of 0.47 eV. The first polarisation lies perpendicular to the bc plane and the last at 25° from c, 64° apart. In between, the strongest absorption falls back to 1.3 per μm, at 0.92 eV.", "Up to 8 eV, the mean ε₂, smoothed by 0.1 eV, has a peak of 12 at 3.3 eV.", "Light of 589 nm lies above the direct gap, so the index there is the real part of a complex one, which we haven't tested and which can change fast with the wavelength. The mean index doesn't rise from 656 nm to 486, where it is 4.08 and 3.75, so it has no Abbe number.", "Sunlight (AM1.5G) offers 61.4 mA/cm² above the band gap of 0.63 eV, of which a film 500 nm thick on a mirror, with no reflection at its front, absorbs 52.7. With only the radiative loss of a perfect absorber with that gap, a film's efficiency would be 17.1%.", "Spin–orbit coupling, which is left out, narrows the least direct gap by 0.18 eV, and may move the onsets by as much. A solar cell's efficiency could be far from this one.", "The onsets share the error of HSE06's gap. In our tests on 27 semiconductors to which it gave under 1 eV, HSE06 missed the measured gap by 0.2 eV on average.", "The remaining notes are on the crystal's structure and ground state.", "In r²SCAN+rVV10, a gap as narrow as this crystal's is often half the real one, or less."]}, "run_times": {"this_property": ["HSE06 single point with band energies (20 atoms, 36 k-points, bands at 5 k-points): 41 s on 32 vCPUs (AMD EPYC).", "r²SCAN+rVV10 single point with independent-particle optics (20 atoms, 56 k-points, 28-point k-mesh for the optics, 282 bands, k·p interpolation between the k-points): 63 s on 16 vCPUs (AMD EPYC).", "r²SCAN+rVV10 single point with independent-particle optics (20 atoms, 56 k-points, 1 k-point for the optics, 66 empty bands): 34 s on 16 vCPUs (AMD EPYC).", "Together these used 48 vCPU-minutes."]}}